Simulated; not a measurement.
{"formula": "Zr2Ru", "space_group": "I4/mmm", "property": "electric field gradients and quadrupole couplings", "method": {"name": "r²SCAN", "program": "dft", "known_error": "In our tests on 74 crystals, 83 quadrupole couplings of various elements lay typically 10% from the measured ones, and within 25% four times in five, though small ones can be far off."}, "notes": ["The gradients are for atoms at rest. Vzz is the tensor's principal value of largest size. A coupling is the size of eQVzz/h, for the isotope's tabulated quadrupole moment Q (Stone, IAEA, INDC(NDS)-0833, 2021)."], "caution": "Some of these results are doubtful; see the notes after them.", "values": {"sites": {"Zr": {"Vzz_1e21_V_per_m2": 3.08, "asymmetry": 0.0, "isotope": "91Zr", "quadrupole_coupling_size_MHz": 13.1, "highest_NQR_line_MHz": 3.94}, "Ru": {"Vzz_1e21_V_per_m2": -0.68, "asymmetry": 0.0, "Vzz_axis": "along c", "isotope": "101Ru", "quadrupole_coupling_size_MHz": 7.53, "highest_NQR_line_MHz": 2.26}}}, "structure": {"cell": {"a": 3.289, "c": 10.577}, "sites": [["Zr", "4e", 0, 0, 0.3482], ["Ru", "2a", 0, 0, 0]], "relaxed_in": "r²SCAN", "starting_structure": "a calculated one from the Open Quantum Materials Database"}, "ground_state": {"method": "r²SCAN", "program": "dft", "energy_above_hull_meV_per_atom": 41, "magnetic_order": "none"}, "notes_on_the_results": {"notes": ["By Löwdin's projections, Ru's d orbitals hold 7.44 electrons, and dxy + dx²−y² − (dxz + dyz)/2 − dz² is +0.03, with z along the axis of Vzz. These counts move charge from anions to cations, so they compare only between sites with like neighbours, and to about 0.03 electron. A positive imbalance makes Vzz more positive, but uneven p orbitals, which aren't counted, often outweigh it.", "At Zr, a coarser mesh of k-points may change the gradient by up to a quarter, or by 0.04 × 10²¹ V/m² where it is small.", "The remaining notes are on the crystal's structure and ground state.", "Another structure of this formula, one from Alexandria in space group P4/mmm, lies 19 meV per atom below the crystal."]}, "run_times": {"this_property": ["r²SCAN single point with electric field gradients (3 atoms, 18,432 k-points): 23 s on 16 vCPUs (Intel Xeon).", "r²SCAN single point with electric field gradients (3 atoms, 7,776 k-points): 38 s on 4 vCPUs (Intel Xeon).", "r²SCAN single point (3 atoms, 4,000 k-points): 16 s on 4 vCPUs (Intel Xeon).", "Together these used 9.7 vCPU-minutes."]}}